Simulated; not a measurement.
{"formula": "Na2HPO3", "space_group": "P2_1/c", "property": "electronic permittivity and Born charges", "method": {"name": "HSE06 perturbation theory, with the ions held, on the structure from r²SCAN", "program": "dft", "known_error": "In our tests of HSE06 on 19 crystals without moments, the electronic permittivity was typically 2% from the measured one, and at worst 35% too low, but no tested crystal was molecular or hydrogen-bonded."}, "notes": ["The indices and the reflectance, at normal incidence, hold well below the gap and above the vibrations, and the polarisability is by Clausius and Mossotti's relation. A single permittivity is a mean over directions, and the single index and the reflectance follow from the mean electronic permittivity. The principal indices are listed lowest first, and the birefringence is their spread.", "Tensors have x along a and y in the plane of a and b, and a Born tensor is that of the atom at its site's listed position, with a row for each direction of the field. An element's sites are numbered in the structure's order.", "The structure's stability wasn't tested in HSE06.", "The remaining notes are on the crystal's structure and ground state.", "The gap in r²SCAN is typically 20 to 30% too narrow, by our tests."], "structure": {"cell": {"a": 4.987, "b": 6.92, "c": 10.723, "beta": 115.47}, "sites": [["Na", "4e", 0.0258, 0.0615, 0.2552], ["Na", "4e", 0.381, 0.1957, 0.6056], ["H", "4e", 0.4246, 0.5692, 0.5864], ["P", "4e", 0.2573, 0.7383, 0.5729], ["O", "4e", 0.0117, 0.1851, 0.9017], ["O", "4e", 0.1694, 0.6902, 0.9252], ["O", "4e", 0.4631, 0.6232, 0.1846]], "relaxed_in": "r²SCAN", "starting_structure": "a calculated one from the Materials Project"}, "values": {"electronic_permittivity": 2.29, "refractive_index": 1.51, "principal_refractive_indices": [1.511, 1.513, 1.514], "birefringence": 0.003, "reflectance_below_the_gap": 0.042, "electronic_polarisability_Å3_per_formula_unit": 5.99, "electronic_permittivity_tensor": [[2.28, 0, 0], [0, 2.29, 0], [0, 0, 2.29]], "born_charges_e": [{"site": "Na1", "mean": 1.11, "tensor": [[1.09, -0.09, -0.09], [-0.01, 1.06, 0.03], [-0.02, -0.06, 1.17]]}, {"site": "Na2", "mean": 1.07, "tensor": [[1.07, -0.02, 0.06], [0, 1.09, -0.01], [0.02, 0.03, 1.05]]}, {"site": "H", "mean": -0.3, "tensor": [[-0.29, 0.13, -0.02], [0.13, -0.41, 0.02], [-0.02, 0.02, -0.2]]}, {"site": "P", "mean": 2.62, "tensor": [[2.62, 0.39, -0.01], [0.42, 2.36, 0.1], [0.01, 0.08, 2.88]]}, {"site": "O1", "mean": -1.47, "tensor": [[-2.04, 0.2, 0.15], [0.25, -1.2, 0], [0.11, -0.02, -1.18]]}, {"site": "O2", "mean": -1.51, "tensor": [[-1.2, 0.06, 0.17], [0.05, -1.28, -0.32], [0.12, -0.32, -2.03]]}, {"site": "O3", "mean": -1.52, "tensor": [[-1.25, 0.25, -0.26], [0.23, -1.61, 0.53], [-0.22, 0.45, -1.69]]}]}, "ground_state": {"method": "r²SCAN", "program": "dft", "energy_above_hull_meV_per_atom": 0, "magnetic_order": "none"}, "run_times": {"this_property": ["HSE06 single point (28 atoms, 12 k-points): 18 s on 16 vCPUs (AMD EPYC).", "HSE06 DFPT permittivity and Born charges with their ground state (28 atoms, 12 k-points, further k-points of its own for the field's response): 55 s on 16 vCPUs (AMD EPYC).", "Together these used 19 vCPU-minutes."]}}